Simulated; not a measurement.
{"formula": "Sc2(CN2)3", "space_group": "C2/m", "property": "band gap under pressure", "method": {"name": "r²SCAN, from cells of slightly less and more volume with the shape and atoms relaxed, at 0 K", "program": "dft", "known_error": "In our tests of r²SCAN on nine mostly stiff crystals without moments, the gap's dE/d ln V was on average 1.0 eV from the measured one and its dE/dP 7 meV per GPa, though a soft crystal's error per GPa can be many times that."}, "notes": ["The remaining notes are on the crystal's structure and ground state.", "The gap in r²SCAN is typically 20 to 30% too narrow, by our tests."], "caution": "Some of these results are doubtful; see the notes after them.", "values": {"gap_slope_with_pressure_meV_per_GPa": -1.5, "gap_slope_with_log_volume_eV": 0.16, "least_direct_gap_slope_with_log_volume_eV": -1.24, "hydrostatic_bulk_modulus_GPa": 111}, "structure": {"cell": {"a": 13.624, "b": 3.507, "c": 5.061, "beta": 95.84}, "sites": [["Sc", "4i", 0.1331, 0, 0.5651], ["C", "2a", 0, 0, 0], ["C", "4i", 0.3287, 0, 0.9074], ["N", "4i", 0.0131, 0, 0.2424], ["N", "4i", 0.3087, 0, 0.6628], ["N", "4i", 0.3449, 0, 0.1455]], "relaxed_in": "r²SCAN", "starting_structure": "a calculated one from the Alexandria database"}, "ground_state": {"method": "r²SCAN", "program": "dft", "energy_above_hull_meV_per_atom": 66, "band_gap_eV": 2.06, "magnetic_order": "none"}, "notes_on_the_results": {"notes": ["With 2% less and more volume (steps of 0.02 in ln V), and the shape and atoms relaxed, the pressure changes by +2.31 and −2.11 GPa, which is a bulk modulus of 111 GPa. Each 1% of volume changes a by 0.45%, b by 0.47% and c by 0.11%, and the angles too.", "The r²SCAN gap changes by −4 meV when squeezed and by +3 meV when stretched, so dE/d ln V is 0.16 eV and dE/dP is −1.5 meV per GPa.", "The least direct gap changes by +26 meV when squeezed and by −24 meV when stretched, so its dE/d ln V is −1.24 eV and its dE/dP is 11.2 meV per GPa.", "A slope of under 1 eV in the volume is within the method's error, so even its sign is unsure.", "The remaining notes are on the crystal's structure and ground state.", "The crystal lies 66 meV per atom above another structure of this formula, one from the Materials Project in space group R-3c."]}, "run_times": {"this_property": ["r²SCAN relaxation in a fixed cell, 7 runs (11 atoms, 360 k-points): from 8 s (1 step) to 15 s (5 steps) on 16 vCPUs (AMD EPYC), summing to 83 s.", "r²SCAN single point with band energies, 3 runs (11 atoms, 80 k-points, bands at 82 k-points): 10 to 12 s each on 4 vCPUs (AMD EPYC), summing to 33 s.", "Together these used 24 vCPU-minutes."]}}